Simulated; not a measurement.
{"formula": "Ag2AuZn7", "space_group": "Cm", "property": "electric field gradients and quadrupole couplings", "method": {"name": "r²SCAN", "program": "dft", "known_error": "These runs use's own PAW data, which differ from the ground state's."}, "notes": ["The gradients are for atoms at rest. Vzz is the tensor's principal value of largest size. A coupling is the size of eQVzz/h, for the isotope's tabulated quadrupole moment Q (Stone, IAEA, INDC(NDS)-0833, 2021). A site's number counts its element's sites in the structure's order.", "Spin–orbit coupling is left out, which can move the gradients at and beside Au. In our tests it moved some heavy elements' by next to nothing, and Bi's in Bi₂Se₃ by over half."], "caution": "Some of these results are doubtful; see the notes after them.", "values": {"sites": {"Ag1": {"Vzz_1e21_V_per_m2": 4.32, "asymmetry": 0.32}, "Ag2": {"Vzz_1e21_V_per_m2": 4.8, "asymmetry": 0.83}, "Au": {"Vzz_1e21_V_per_m2": 11.1, "asymmetry": 0.38, "Vzz_axis": "along c", "isotope": "197Au", "quadrupole_coupling_size_MHz": 147, "highest_NQR_line_MHz": 75.3}, "Zn1": {"Vzz_1e21_V_per_m2": 2.57, "asymmetry": 0.79, "isotope": "67Zn", "quadrupole_coupling_size_MHz": 7.58, "highest_NQR_line_MHz": 2.07}, "Zn2": {"Vzz_1e21_V_per_m2": 3.74, "asymmetry": 0.14, "isotope": "67Zn", "quadrupole_coupling_size_MHz": 11.0, "highest_NQR_line_MHz": 3.29}, "Zn3": {"Vzz_1e21_V_per_m2": -3.4, "asymmetry": 0.83, "isotope": "67Zn", "quadrupole_coupling_size_MHz": 10.0, "highest_NQR_line_MHz": 2.73}, "Zn4": {"Vzz_1e21_V_per_m2": -4.47, "asymmetry": 0.7, "isotope": "67Zn", "quadrupole_coupling_size_MHz": 13.2, "highest_NQR_line_MHz": 3.67}, "Zn5": {"Vzz_1e21_V_per_m2": 3.96, "asymmetry": 0.35, "isotope": "67Zn", "quadrupole_coupling_size_MHz": 11.7, "highest_NQR_line_MHz": 3.42}, "Zn6": {"Vzz_1e21_V_per_m2": -2.78, "asymmetry": 0.95, "isotope": "67Zn", "quadrupole_coupling_size_MHz": 8.2, "highest_NQR_line_MHz": 2.19}, "Zn7": {"Vzz_1e21_V_per_m2": 4.98, "asymmetry": 0.49, "isotope": "67Zn", "quadrupole_coupling_size_MHz": 14.7, "highest_NQR_line_MHz": 4.22}}}, "structure": {"cell": {"a": 8.337, "b": 4.246, "c": 9.528, "beta": 110.99}, "sites": [["Ag", "2a", 0, 0, 0], ["Ag", "2a", 0.0245, 0, 0.318], ["Au", "2a", 0.0325, 0, 0.6374], ["Zn", "2a", 0.2779, 0, 0.9262], ["Zn", "2a", 0.3173, 0, 0.5467], ["Zn", "2a", 0.3228, 0, 0.2531], ["Zn", "2a", 0.5221, 0, 0.8211], ["Zn", "2a", 0.7245, 0, 0.0888], ["Zn", "2a", 0.7258, 0, 0.3749], ["Zn", "2a", 0.7479, 0, 0.6965]], "relaxed_in": "r²SCAN", "starting_structure": "a calculated one from the Alexandria database"}, "ground_state": {"method": "r²SCAN", "program": "dft", "energy_above_hull_meV_per_atom": 68, "magnetic_order": "none"}, "notes_on_the_results": {"notes": ["By Löwdin's projections in the DFT code, Au's d orbitals hold 9.78 electrons, and dxy + dx²−y² − (dxz + dyz)/2 − dz² is −0.03, with z along the axis of Vzz. These counts move charge from anions to cations, so they compare only between sites with like neighbours, and to about 0.03 electron. A positive imbalance makes Vzz more positive, but uneven p orbitals, which aren't counted, often outweigh it.", "The gradient at Au is less sure than the known error says. Those of linear gold(I) were 11 to 38% too small, and those of square-planar gold(III) up to 1.9 mm/s off, most of all where the measured one is near zero.", "At Ag1, Ag2, Zn1, Zn2, Zn3, Zn4, Zn5, Zn6 and Zn7, a coarser mesh of k-points may change the gradient by up to a quarter, or by 0.04 × 10²¹ V/m² where it is small.", "Where the asymmetry is near 1, Vzz's sign and axis say little."]}, "run_times": {"this_property": ["r²SCAN single point with electric field gradients (10 atoms, 2,700 k-points): 70 s on 16 vCPUs (Intel Xeon).", "r²SCAN single point with electric field gradients on a coarser k-mesh as a check (10 atoms, 1,512 k-points): 64 s on 16 vCPUs (Intel Xeon).", "r²SCAN single point (10 atoms, 648 k-points): 35 s on 16 vCPUs (AMD EPYC).", "Together these used 45 vCPU-minutes."]}}